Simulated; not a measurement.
{"material": "amorphous P₁₃Te₇₆Se₁₁", "family": "selector and phase-change alloys", "design": {"base": "Te", "second": "Se", "second_percent": 11, "third": "P", "third_percent": 13, "fourth": null, "fourth_percent": 0}, "nominal_atomic_percent": {"P": 13.0, "Se": 11.0, "Te": 76.0}, "method": "One cell of this glass, which learned potentials quenched from the melt and DFT then relaxed. One cell's values scatter about the glass's. The melts were cooled under a load, which was chosen to bring six trial glasses near their measured densities. So fast a quench leaves more disorder than a real glass has, and the composition may really crystallise or unmix. VASP then calculated the cells in r²SCAN+rVV10 at one k-point, without spin. A cell counts as relaxed if no force is over 0.15 eV/Å. A learned potential proposes how the ions follow a strain or a field, and directions in which it slides are pinned. That can leave one cell's modulus a fifth too high. The moduli are Voigt's averages, an upper bound. Neighbours are counted within 0.4 Å of the sum of their covalent radii but not across four-membered rings, and their means are over the atoms. The mean bond length averages each kind of bond's median. The formation energy is from the elements' crystals and molecules, whose runs had their own cutoff and k-meshes, with no correction. The electrons' responses are plain r²SCAN's. The spectrum is of independent electrons on a finer mesh, with the empty bands raised by HSE06's shift. Tauc's line is fitted where α is 100,000 to 400,000 per cm. The index is at 1550 nm, from that spectrum alone. The index leaves out the defects' absorption, below the Tauc gap or under 0.25 eV in r²SCAN. A nearly gapless cell's index can be a fifth from the others'.", "check_against_measurements": {"summary": "Against measurements on chalcogenide films and glasses, this method's mean error, and its root-mean-square error in a change, were: density 3% low and 4% (32 cases, and 1 with no value); Young's modulus 14% low and 20% (32 cases); index 7% high and 11% (18 cases); dielectric constant κ 4% high and 24% (8 cases, and 2 with no value); Tauc gap 22% low and 29% (27 cases). Over amorphous materials of all sorts, they were 1% high and 2% for 50 bond lengths, and 1% high and 13% for 53 coordination numbers. Between like materials the Tauc gap did no better than predicting no change. There were too few cases to judge dielectric constant κ. No formation energy or thermal conductivity was compared.", "properties": {"density": {"bar": "met", "least_change_taken_as_resolved": "10%"}, "Young's modulus": {"bar": "missed, with an error in a change of 20%, against a bar of 13% and 44% for predicting no change", "least_change_taken_as_resolved": "22%"}, "refractive index": {"bar": "missed, with an error in a change of 11%, against a bar of 3.5% and 22% for predicting no change", "least_change_taken_as_resolved": "13%"}, "mean bond length": {"bar": "missed, with an error in a change of 2.7% among films, against a bar of 2% and 22% for predicting no change", "least_change_taken_as_resolved": "4%"}, "mean coordination number": {"bar": "missed, with an error in a change of 13% (15% among films), against a bar of 10% and 69% for predicting no change", "least_change_taken_as_resolved": "17%"}}, "failed": {"Tauc gap, between like materials": "an error in a change of 29%, against a bar of 9% and 24% for predicting no change"}}, "atoms_in_the_cell": {"P": 14, "Se": 11, "Te": 78}, "density_g_per_cm3": 5.341, "youngs_modulus_gpa": 16.75, "mean_coordination": 2.252, "mean_bond_length_angstrom": 2.689, "formation_energy_ev_per_atom": 0.124, "bulk_modulus_gpa": 16.094, "shear_modulus_gpa": 6.313, "failures": [], "structure_from_the_learned_potential": {"cubic_cell_side_angstrom": 15.006, "positions_angstrom": {"P": [[1.113, 2.071, 7.441], [2.483, 9.245, 14.094], [0.33, 3.298, 10.386], [10.678, 14.807, 0.575], [2.256, 7.022, 14.144], [1.919, 2.039, 9.504], [6.529, 1.602, 0.283], [8.026, 2.064, 3.218], [5.75, 3.357, 14.119], [9.579, 0.487, 3.577], [9.65, 1.301, 14.285], [11.55, 6.838, 7.969], [4.112, 9.288, 12.558], [8.127, 2.854, 1.17]], "Se": [[8.932, 14.044, 1.91], [0.269, 4.136, 7.119], [13.779, 1.675, 10.221], [13.463, 6.858, 6.595], [11.281, 1.315, 2.258], [7.69, 0.343, 13.677], [9.883, 5.964, 6.701], [8.58, 3.667, 4.596], [5.737, 7.023, 3.849], [7.661, 4.166, 13.126], [0.662, 9.895, 12.829]], "Te": [[0.626, 7.117, 1.079], [5.622, 6.772, 6.416], [7.681, 4.681, 9.161], [13.8, 5.741, 12.795], [11.591, 10.876, 2.265], [13.353, 1.779, 14.571], [7.511, 2.667, 11.079], [14.545, 9.453, 3.67], [6.543, 12.863, 4.337], [7.895, 1.069, 7.145], [12.32, 7.951, 4.591], [12.092, 4.254, 14.606], [3.016, 5.067, 11.819], [9.713, 8.404, 0.991], [3.029, 7.229, 2.85], [3.97, 10.889, 1.501], [5.567, 14.307, 7.599], [2.661, 2.383, 1.662], [9.53, 10.546, 11.6], [12.156, 4.819, 9.374], [6.735, 8.794, 10.091], [6.519, 10.057, 4.125], [10.359, 2.857, 8.398], [11.891, 10.923, 6.455], [10.347, 12.12, 4.487], [4.772, 14.608, 10.749], [1.422, 8.005, 5.178], [1.195, 11.625, 1.853], [0.121, 3.424, 1.359], [9.674, 9.804, 7.861], [5.353, 13.236, 1.821], [7.812, 7.868, 12.502], [3.384, 12.257, 7.642], [2.792, 10.43, 10.726], [7.308, 9.678, 1.412], [2.992, 4.203, 4.248], [1.174, 3.237, 12.784], [6.543, 12.383, 11.188], [1.115, 14.479, 4.772], [0.115, 6.985, 10.05], [12.195, 5.902, 2.536], [12.061, 1.328, 6.724], [4.034, 3.312, 9.804], [5.412, 6.368, 9.668], [4.807, 9.602, 7.147], [14.968, 14.888, 12.03], [5.701, 1.231, 3.821], [14.274, 13.081, 8.299], [10.162, 11.361, 14.274], [13.436, 13.652, 4.737], [0.01, 10.469, 7.864], [10.394, 14.696, 10.091], [3.316, 1.867, 6.076], [4.041, 0.326, 13.352], [6.028, 3.159, 6.016], [2.002, 13.546, 13.849], [2.644, 8.233, 8.992], [6.134, 4.555, 1.289], [9.652, 13.791, 7.233], [12.81, 11.938, 13.793], [2.978, 5.709, 6.755], [11.218, 1.38, 12.312], [12.05, 3.308, 4.78], [13.399, 13.053, 1.943], [5.437, 11.318, 13.463], [11.414, 12.143, 10.347], [2.325, 11.996, 5.005], [11.873, 7.777, 12.679], [7.479, 12.052, 7.598], [4.543, 7.025, 0.143], [1.403, 13.676, 9.947], [13.944, 9.493, 14.836], [14.85, 3.625, 4.471], [1.66, 14.521, 1.663], [9.87, 6.399, 11.186], [8.752, 8.204, 5.782], [13.562, 9.298, 10.012], [9.433, 6.061, 2.521]]}}, "structure_relaxed_by_dft": {"cubic_cell_side_angstrom": 15.182, "positions_angstrom": {"P": [[1.152, 2.281, 7.473], [2.547, 9.36, 14.178], [0.277, 3.165, 10.491], [10.737, 14.961, 0.69], [2.353, 7.145, 14.195], [1.948, 2.051, 9.521], [6.649, 1.675, 0.357], [8.178, 2.2, 3.275], [5.944, 3.375, 14.259], [9.625, 0.562, 3.684], [9.762, 1.256, 14.533], [11.731, 7.05, 7.957], [4.25, 9.339, 12.717], [8.255, 2.961, 1.205]], "Se": [[8.95, 14.284, 2.044], [0.316, 4.299, 7.174], [14.001, 1.44, 10.411], [13.556, 7.003, 6.49], [11.35, 1.326, 2.339], [7.767, 0.318, 14.006], [10.008, 6.066, 6.86], [8.747, 3.787, 4.679], [6.074, 7.082, 3.786], [7.879, 4.059, 13.228], [0.844, 10.114, 12.804]], "Te": [[0.774, 6.984, 0.941], [5.856, 6.808, 6.311], [7.772, 4.625, 9.258], [13.893, 5.803, 13.193], [11.642, 11.162, 2.403], [13.323, 1.817, 14.781], [7.541, 2.599, 11.156], [14.595, 9.699, 3.591], [6.567, 12.879, 4.39], [7.841, 1.122, 7.608], [12.388, 8.179, 4.553], [12.003, 4.246, 14.676], [2.813, 5.189, 11.87], [9.828, 8.552, 1.181], [2.978, 7.238, 2.783], [3.974, 10.991, 1.469], [5.494, 14.296, 7.681], [2.339, 2.508, 1.229], [9.837, 10.677, 11.781], [12.521, 5.08, 9.396], [6.848, 8.763, 10.204], [6.585, 10.033, 4.12], [10.764, 3.096, 8.59], [11.929, 11.056, 6.56], [10.309, 12.237, 4.591], [4.891, 14.657, 10.977], [1.337, 8.253, 4.958], [1.246, 11.824, 1.899], [14.927, 3.391, 1.534], [9.731, 9.914, 7.993], [5.463, 13.27, 1.872], [7.942, 7.818, 12.565], [3.407, 12.23, 7.579], [3.041, 10.49, 10.809], [7.4, 9.787, 1.398], [3.091, 4.458, 4.177], [1.207, 3.146, 12.862], [6.751, 12.557, 11.484], [1.069, 14.696, 4.926], [0.445, 7.08, 10.496], [12.216, 6.004, 2.586], [12.172, 1.412, 6.86], [3.982, 3.403, 9.971], [5.525, 6.349, 9.673], [4.83, 9.687, 7.057], [0.105, 15.025, 12.24], [5.9, 1.368, 3.923], [14.481, 13.208, 8.56], [10.29, 11.639, 14.377], [13.576, 13.89, 4.902], [15.036, 10.578, 7.948], [10.405, 14.682, 10.276], [3.324, 1.915, 6.09], [4.172, 0.388, 13.497], [6.074, 3.057, 6.197], [2.164, 13.752, 14.162], [2.609, 8.283, 9.104], [6.236, 4.646, 1.224], [9.538, 13.963, 7.379], [12.977, 12.205, 14.128], [3.158, 5.798, 6.58], [11.231, 1.176, 12.496], [12.179, 3.369, 4.872], [13.547, 13.288, 2.117], [5.413, 11.455, 13.646], [11.742, 12.292, 10.515], [2.301, 12.231, 4.891], [12.065, 7.884, 12.76], [7.428, 12.15, 7.73], [4.634, 7.094, 0.019], [1.514, 13.683, 10.218], [14.175, 9.745, 14.748], [14.96, 3.58, 4.549], [1.75, 14.872, 1.586], [10.049, 6.413, 11.324], [8.856, 8.289, 5.922], [13.715, 9.225, 10.067], [9.461, 6.203, 2.744]]}}, "run_times": ["melt and quench on a learned NEP in LAMMPS, and an anneal on PET-MAD-S 1.6, 6 runs (97 to 103 atoms): 612 to 913 s each on 4 vCPUs (Intel Xeon).", "r²SCAN+rVV10 relaxation in VASP, 6 runs (97 to 103 atoms): 1,241 to 5,869 s each on 16 vCPUs (AMD EPYC, Intel Xeon).", "a step, with no result, 4 runs: 120 to 146 s each on 16 vCPUs (AMD EPYC).", "r²SCAN+rVV10 elastic constants in VASP, 6 runs (97 to 103 atoms): 1,254 to 2,694 s each on 16 vCPUs (AMD EPYC, Intel Xeon).", "HSE06 levels in VASP, 4 runs (97 to 103 atoms): 192 to 396 s each on 16 vCPUs (AMD EPYC, Intel Xeon).", "r²SCAN optical spectrum in VASP, 4 runs (97 to 103 atoms): 498 to 1,045 s each on 16 vCPUs (AMD EPYC, Intel Xeon)."]}